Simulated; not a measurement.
{"formula": "CdCrO3", "space_group": "P-1", "property": "magnetic ground state among collinear orders", "method": {"name": "r²SCAN+U (U = 1 eV on Cr)", "program": "dft", "known_error": "On oxides and halides with a U in our tests, it told rightly whether a magnet has a net moment or is an antiferromagnet in 158 of 184, missed measured ordered moments by 0.3 μB on average, and gave an order to 10 of 11 that really have none. Its competing phases and elements may have used any of our builds. Put on one zero, their energies agreed within 0.13 meV per atom in nine of ten, but about one magnetic run in fifty ended in another state."}, "notes": ["The moments are spins alone, and a site's is that within a sphere whose radius is about 0.4 of its atom's shortest bond.", "A label such as O2 counts that element's sites, in the structure's order.", "With a U, an order of the d orbitals can distort a crystal far more than it really does."], "caution": "Some of these results are doubtful; see the notes after them.", "structure": {"cell": {"a": 5.078, "b": 5.184, "c": 5.702, "alpha": 93.64, "beta": 113.55, "gamma": 119}, "sites": [["Cd", "2i", 0.2253, 0.3559, 0.0972], ["Cr", "2i", 0.1877, 0.8305, 0.5286], ["O", "2i", 0.0323, 0.9755, 0.7171], ["O", "2i", 0.2624, 0.5721, 0.7033], ["O", "2i", 0.329, 0.806, 0.2735]], "relaxed_in": "r²SCAN+U (U = 1 eV on Cr)", "starting_structure": "a calculated one from the Open Quantum Materials Database"}, "values": {"magnetic_order": "ferromagnetic", "kind_of_order_is_decided_in_this_method": true, "net_moment_μB_per_formula_unit": 2.0, "magnetisation_T": 0.41, "site_moments_μB": {"Cr": 1.72, "O2": -0.06, "O1": -0.04, "O3": -0.05}, "list_of_orders_from_another_structure_or_filling": [{"order": "parallel spins", "energy_meV_per_magnetic_atom": 0}, {"order": "spins opposed in none of the Cr–Cr pairs at 2.98 Å and half at 4.74 Å", "energy_meV_per_magnetic_atom": 7.5}, {"order": "spins opposed in none of the Cr–Cr pairs at 2.98 Å and all at 4.74 Å", "energy_meV_per_magnetic_atom": 16.2}, {"order": "spins opposed in 2/3 of the Cr–Cr pairs at 2.98 Å and all at 4.74 Å", "energy_meV_per_magnetic_atom": 85}, {"order": "spins opposed in all of the Cr–Cr pairs at 2.98 Å and none at 4.74 Å", "energy_meV_per_magnetic_atom": 205}]}, "ground_state": {"method": "r²SCAN+U", "program": "dft", "energy_above_hull_meV_per_atom": 64}, "notes_on_the_results": {"notes": ["By their coarse meshes of k-points, the list's energies can be several meV off.", "The runs in the list of orders had another structure, spin state or filling of the orbitals than the ground state, so their energies don't measure the coupling of its spins.", "The crystal's relaxation began in space group R-3 with 10 atoms in the primitive cell, and didn't keep that symmetry.", "This is the lowest state found from 15 collinear starts. The list's distances and energies, per Cr, are from rougher runs with fewer k-points, on the structure to which parallel spins first relaxed. With the two compared states relaxed and with the full k-points, the best other state of short period (spins opposed in 2/3 of the pairs at 2.98 Å and none at 4.74 Å) lies 23 meV per Cr higher. An order that turns over less often, as with two layers up and two down, or unevenly, as with one spin in four, lies closer to parallel spins, at +7.5 meV per Cr in the rougher runs, but isn't counted as the best other state. The list leaves out further states, from +89 up. In the list, the states at 0, +7.5, +16.2 and +205 are metals.", "Parallel spins gain 57 meV per Cr by a distortion that changes the crystal's symmetry, to which an opposed order led, and the comparison allows for that.", "The electrons with a U may settle in several states, and this is the lowest that a search found in this cell. The orbitals with a U have less symmetry than the starting structure, and the atoms were free to follow.", "In our tests on oxides of tetravalent or pentavalent Cr, so narrow a gap in r²SCAN with a U was typically a quarter of HSE06's. So it may be several times too narrow, though the only one that we could set against measurement was too wide."]}}